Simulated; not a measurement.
{"material": "amorphous SiO₂/largely crystalline HfO₂ with an oxide layer of 75% Ga and 25% Eu", "family": "dipole layers between amorphous silica and largely crystalline hafnia", "design": {"dopant": "Eu", "codopant": "Ga", "share": 75}, "added_cations_1e14_per_cm2": {"Eu": 1.81, "Ga": 5.44}, "method": "Learned potentials made this structure. NEP89 quenched the two films, and PET-MAD relaxed them, and then, with every mass set to 25 u, melted the middle of the stack at 5000 K, held it at 3200 K for 4.5 ps, cooled it to 1400 K in 9 ps and then to 100 K, and relaxed it. r²SCAN in VASP at 420 eV (PAW, Γ point, dipole correction) then relaxed it for up to 12 steps, towards 0.12 eV/Å. Atoms tagged 0 stayed where the potentials put them, and those tagged 2 moved as one body. A threshold shift is the vacuum step of a blank, which is the same stack with a layer of HfO₂, less this stack's. The learned potential is poor for open 4f shells, so it melted Y in place of Eu, and only the DFT relaxation tells the two apart. There Eu is trivalent, with its 4f electrons held in the core, so their levels are left out of the gap. Our DFT code has no PAW file of Eu, Gd or Yb with 4f in the core, so VASP calculated these cells. The undoped ones are our DFT code's.", "check_against_measurements": "This method missed its check: for six elements, differences between mean shifts were 0.32 V off, where 0.25 was allowed and predicting no change gives 0.44. That supports a large change's direction, and not its size. The other quantities are unchecked. No measured shift was compared for Eu. No measured shift was compared for Ga.", "limits": "There is no silicon channel, gate metal or fixed charge, and the layer was put at the interface by hand. The potentials have no explicit long-range electrostatics. PET-MAD's energies favour large dipoles more than r²SCAN's do, so it probably exaggerates differences between layers. The slab's free faces can set its gap. The melt's height is fixed by an assumed volume for each oxide, which the added thickness mostly repeats.", "note": "This is one small glass. Its step scatters from glass to glass by 0.6 to 1.2 V, depending on the layer, so only the mean of many is a prediction. A state's shares are of its weight inside VASP's PAW spheres, and another division would give other shares.", "zero_of_the_shifts": "The blank only adds HfO₂ to HfO₂, which should shift nothing, yet its vacuum step lies 0.26 ± 0.05 V from that of the stack with no layer, for an unknown cause. So the zero of these shifts is unsure by about that much, and those from the blank were mostly more negative than the measured ones. This layer's mean shift is negative from the blank and positive from the stack with no layer, so the calculation doesn't show which way it moves a threshold.", "threshold_shift_of_all_cells_V": {"mean": -0.096, "standard_error": 0.076, "cells": 128, "mean_from_the_stack_with_no_layer": 0.169}, "r2SCAN": {"vacuum_step_hafnia_less_silica_eV": -3.102, "slab_gap_eV": 0.828, "highest_filled_state_shares": {"Si": 0.02, "O": 0.98, "Hf": 0.0, "Ga": 0.0, "Eu": 0.0}, "lowest_empty_state_shares": {"Si": 0.0, "O": 0.2, "Hf": 0.7, "Ga": 0.1, "Eu": 0.0}, "threshold_shift_V": 1.684, "largest_force_left_eV_per_angstrom": 0.315, "dopants": {"Eu": {"effective_coordination_number": 4.16, "oxygen_bond_angstrom": 2.269, "share_of_its_oxygens_on_Si": 0.7, "share_of_its_oxygens_on_Hf": 0.1}, "Ga": {"effective_coordination_number": 3.91, "oxygen_bond_angstrom": 1.85, "share_of_its_oxygens_on_Si": 0.4, "share_of_its_oxygens_on_Hf": 0.55}}, "Si_O_Si_bridges": 40, "oxygens_on_one_Si": 16, "O_O_bonds": 0}, "structure_from_the_learned_potentials": {"cell_angstrom": [10.5, 10.5, 29.0], "elements": "Si O O Si Si Si Si O O Si Si O Si O O O O O O Si O O Si O O O O Si O Si O Si O O O O O O Si O O O Si O Si O Si Si O Si O Si Si O O Si O O O O O O O Si O Si O O O O O O O O O Hf Hf Hf O O O Hf O Hf O Hf O Hf Hf Hf O O O Hf O O Hf Hf O O Hf Hf O O O Hf O O Hf O O Hf O O O O O Hf Hf O O Hf O O Hf O O Hf Hf O O O O O O O O O O O Hf O O O O O O O Ga O O O O Ga Eu O O O Ga Ga O Eu Ga Ga", "tags": "00011000001101010111011001100101111101110100111110001101111001001010101012121222221222212211211211212121112211121121212211221222211121121121112211111111111111111111", "positions_angstrom": [[0.76, 0.581, 6.061], [4.452, 4.374, 8.227], [8.65, 3.185, 6.95], [4.119, 5.378, 11.516], [9.303, 4.02, 10.708], [4.683, 7.5, 6.76], [5.706, 1.906, 6.153], [0.191, 9.733, 6.767], [2.17, 0.05, 5.408], [8.631, 1.666, 6.361], [7.184, 6.198, 10.985], [8.536, 5.355, 11.274], [9.533, 9.768, 7.91], [4.61, 3.56, 17.639], [4.379, 6.017, 6.147], [0.183, 3.541, 11.398], [1.183, 1.844, 6.986], [1.058, 0.224, 11.391], [8.167, 2.895, 11.011], [7.672, 1.652, 11.91], [5.341, 3.475, 5.888], [5.287, 10.14, 9.783], [9.336, 6.174, 16.697], [3.704, 10.429, 7.663], [3.813, 7.754, 8.116], [2.498, 9.059, 13.139], [7.301, 7.383, 12.104], [9.352, 4.511, 7.553], [2.787, 3.875, 6.25], [2.349, 4.972, 14.179], [4.206, 8.718, 5.77], [4.519, 4.082, 16.033], [10.035, 9.923, 9.455], [7.433, 1.833, 13.504], [5.58, 5.346, 16.213], [5.661, 9.567, 12.414], [7.197, 1.58, 5.61], [2.712, 8.81, 10.406], [3.599, 3.412, 9.23], [5.764, 5.414, 11.392], [8.646, 0.603, 7.603], [3.675, 3.902, 10.765], [1.56, 3.396, 7.197], [2.054, 3.38, 8.742], [2.778, 7.45, 9.39], [4.231, 6.997, 12.877], [10.009, 10.023, 11.079], [2.402, 9.79, 11.616], [1.379, 6.974, 8.888], [7.62, 7.162, 7.909], [9.89, 1.242, 5.367], [4.726, 0.668, 8.693], [5.181, 0.12, 11.351], [1.642, 1.236, 13.833], [8.622, 8.436, 7.906], [3.051, 7.663, 13.83], [7.144, 6.758, 9.448], [3.902, 1.836, 9.475], [9.408, 6.667, 15.231], [9.582, 4.357, 9.15], [0.354, 4.46, 6.918], [1.905, 6.531, 14.04], [4.675, 0.869, 5.433], [4.265, 4.461, 6.602], [8.777, 0.484, 11.583], [3.661, 10.243, 6.038], [3.492, 6.401, 10.456], [8.454, 5.859, 7.324], [10.001, 8.71, 11.965], [5.608, 1.663, 7.77], [6.129, 1.413, 11.389], [6.298, 7.531, 7.022], [4.95, 3.109, 14.884], [6.639, 1.632, 23.63], [7.733, 8.588, 19.412], [5.201, 1.631, 22.105], [6.486, 1.486, 18.186], [10.457, 5.126, 22.1], [6.314, 10.38, 21.818], [9.084, 5.125, 23.569], [3.788, 6.886, 21.625], [10.451, 1.63, 22.102], [10.208, 1.815, 19.645], [5.199, 8.632, 22.11], [3.786, 10.384, 21.622], [7.787, 10.379, 23.202], [9.046, 3.371, 21.617], [3.607, 6.924, 19.488], [7.789, 6.879, 23.203], [7.79, 3.376, 23.2], [1.468, 9.089, 15.768], [10.028, 4.741, 17.07], [3.828, 8.636, 23.582], [1.084, 5.259, 18.334], [7.7, 5.234, 19.818], [9.039, 6.881, 21.618], [3.689, 10.374, 19.448], [9.1, 10.357, 19.475], [1.387, 8.631, 23.63], [10.235, 5.117, 19.87], [2.537, 6.881, 23.207], [8.733, 3.363, 19.587], [6.322, 3.379, 21.809], [2.215, 1.825, 16.217], [1.799, 3.438, 18.196], [3.48, 3.353, 19.477], [1.073, 3.378, 21.81], [6.645, 5.127, 23.63], [1.204, 1.436, 17.961], [2.37, 6.754, 17.813], [10.133, 8.566, 20.053], [2.538, 3.379, 23.204], [4.969, 1.772, 19.796], [5.3, 7.253, 17.842], [1.066, 6.881, 21.816], [4.938, 8.576, 20.049], [1.064, 10.382, 21.816], [8.921, 6.941, 19.531], [2.534, 10.382, 23.206], [9.08, 8.631, 23.573], [4.598, 0.379, 14.775], [2.736, 0.107, 15.181], [3.83, 1.631, 23.579], [3.795, 3.377, 21.621], [6.338, 5.14, 18.251], [6.314, 6.882, 21.819], [1.393, 5.128, 23.63], [10.451, 8.632, 22.102], [5.206, 5.128, 22.106], [2.654, 10.375, 17.633], [7.928, 6.361, 17.56], [7.714, 1.586, 19.822], [9.036, 10.382, 21.616], [5.003, 5.178, 19.794], [5.315, 10.275, 18.132], [6.64, 8.63, 23.633], [2.518, 5.196, 19.852], [8.021, 0.13, 17.805], [1.387, 1.634, 23.631], [7.328, 3.415, 18.089], [1.364, 8.651, 17.635], [2.468, 1.523, 19.618], [3.833, 5.13, 23.575], [9.08, 1.626, 23.575], [3.812, 8.012, 15.225], [6.925, 1.555, 16.175], [3.574, 0.466, 11.703], [2.502, 8.66, 19.485], [0.825, 2.374, 15.084], [0.111, 10.194, 18.133], [10.098, 1.825, 16.353], [1.159, 3.88, 14.076], [3.288, 4.67, 12.868], [5.839, 7.916, 13.046], [1.913, 2.584, 12.012], [10.265, 7.115, 17.825], [6.576, 7.766, 14.724], [8.87, 9.908, 14.876], [5.961, 1.603, 14.597], [6.136, 8.723, 18.628], [3.095, 4.779, 15.625], [8.878, 8.174, 13.76], [8.602, 0.684, 16.031], [5.327, 7.195, 15.894]]}, "structure_after_r2SCAN": {"cell_angstrom": [10.5, 10.5, 29.0], "elements": "Si O O Si Si Si Si O O Si Si O Si O O O O O O Si O O Si O O O O Si O Si O Si O O O O O O Si O O O Si O Si O Si Si O Si O Si Si O O Si O O O O O O O Si O Si O O O O O O O O O Hf Hf Hf O O O Hf O Hf O Hf O Hf Hf Hf O O O Hf O O Hf Hf O O Hf Hf O O O Hf O O Hf O O Hf O O O O O Hf Hf O O Hf O O Hf O O Hf Hf O O O O O O O O O O O Hf O O O O O O O Ga O O O O Ga Eu O O O Ga Ga O Eu Ga Ga", "tags": "00011000001101010111011001100101111101110100111110001101111001001010101012121222221222212211211211212121112211121121212211221222211121121121112211111111111111111111", "positions_angstrom": [[0.76, 0.581, 6.061], [4.452, 4.374, 8.227], [8.65, 3.185, 6.95], [4.17, 5.424, 11.385], [9.338, 4.195, 10.72], [4.683, 7.5, 6.76], [5.706, 1.906, 6.153], [0.191, 9.733, 6.767], [2.17, 0.05, 5.408], [8.631, 1.666, 6.361], [7.212, 6.333, 10.987], [8.595, 5.546, 11.255], [9.533, 9.768, 7.91], [4.601, 3.901, 17.555], [4.379, 6.017, 6.147], [0.221, 3.766, 11.41], [1.183, 1.844, 6.986], [1.145, 0.38, 11.256], [8.212, 3.095, 11.077], [7.732, 1.802, 11.878], [5.341, 3.475, 5.888], [5.36, 10.204, 9.798], [9.248, 6.36, 16.772], [3.704, 10.429, 7.663], [3.813, 7.754, 8.116], [2.524, 9.376, 13.164], [7.336, 7.541, 12.078], [9.352, 4.511, 7.553], [2.787, 3.875, 6.25], [2.385, 5.263, 14.07], [4.206, 8.718, 5.77], [4.563, 4.427, 15.944], [10.046, 9.963, 9.443], [7.475, 1.94, 13.476], [5.598, 5.697, 16.183], [5.864, 9.87, 12.471], [7.197, 1.58, 5.61], [2.838, 8.89, 10.44], [3.615, 3.408, 9.201], [5.807, 5.527, 11.403], [8.646, 0.603, 7.603], [3.766, 3.926, 10.726], [1.56, 3.396, 7.197], [2.054, 3.38, 8.742], [2.744, 7.536, 9.377], [4.283, 7.344, 12.872], [10.076, 10.167, 11.044], [2.483, 9.945, 11.554], [1.308, 7.189, 8.967], [7.62, 7.162, 7.909], [9.89, 1.242, 5.367], [4.726, 0.668, 8.693], [5.282, 0.29, 11.332], [1.594, 1.483, 13.707], [8.622, 8.436, 7.906], [3.11, 7.957, 13.802], [7.127, 6.812, 9.438], [3.874, 1.834, 9.462], [9.482, 6.617, 15.262], [9.582, 4.357, 9.15], [0.354, 4.46, 6.918], [1.945, 6.829, 13.951], [4.675, 0.869, 5.433], [4.265, 4.461, 6.602], [8.873, 0.676, 11.529], [3.661, 10.243, 6.038], [3.518, 6.462, 10.405], [8.454, 5.859, 7.324], [10.106, 8.92, 12.028], [5.608, 1.663, 7.77], [6.201, 1.611, 11.29], [6.298, 7.531, 7.022], [5.048, 3.475, 14.8], [6.632, 2.061, 23.536], [7.719, 8.986, 19.376], [5.194, 2.06, 22.01], [6.511, 1.904, 18.117], [10.449, 5.555, 22.006], [6.306, 10.808, 21.723], [9.076, 5.554, 23.474], [3.78, 7.315, 21.531], [10.444, 2.059, 22.007], [10.24, 2.222, 19.543], [5.191, 9.061, 22.016], [3.778, 10.813, 21.528], [7.779, 10.808, 23.108], [9.038, 3.799, 21.523], [3.621, 7.352, 19.402], [7.782, 7.307, 23.108], [7.782, 3.804, 23.106], [1.452, 9.427, 15.761], [9.718, 4.934, 17.519], [3.82, 9.065, 23.488], [1.104, 5.649, 18.355], [7.728, 5.646, 19.718], [9.032, 7.309, 21.524], [3.688, 10.789, 19.368], [9.1, 10.822, 19.372], [1.38, 9.06, 23.535], [10.273, 5.571, 19.901], [2.529, 7.309, 23.113], [8.826, 3.878, 19.372], [6.315, 3.808, 21.715], [2.196, 2.082, 16.088], [1.806, 3.846, 18.064], [3.489, 3.741, 19.37], [1.065, 3.807, 21.715], [6.637, 5.556, 23.536], [1.218, 1.812, 17.844], [2.351, 7.148, 17.778], [10.14, 8.977, 19.947], [2.531, 3.807, 23.109], [4.97, 2.187, 19.732], [5.256, 7.644, 17.801], [1.058, 7.309, 21.722], [4.945, 9.003, 19.964], [1.056, 10.81, 21.722], [8.908, 7.386, 19.475], [2.527, 10.81, 23.112], [9.072, 9.059, 23.478], [4.564, 0.743, 14.686], [2.715, 0.364, 15.002], [3.822, 2.06, 23.484], [3.787, 3.806, 21.527], [6.315, 5.545, 18.198], [6.307, 7.31, 21.724], [1.385, 5.557, 23.535], [10.443, 9.06, 22.008], [5.198, 5.557, 22.011], [2.613, 10.726, 17.632], [7.843, 6.819, 17.503], [7.783, 2.038, 19.664], [9.028, 10.81, 21.521], [4.987, 5.587, 19.72], [5.299, 10.71, 18.071], [6.632, 9.058, 23.538], [2.518, 5.585, 19.774], [7.973, 0.453, 17.758], [1.379, 2.063, 23.537], [7.279, 3.837, 18.006], [1.336, 9.041, 17.625], [2.488, 1.943, 19.499], [3.826, 5.558, 23.48], [9.072, 2.054, 23.481], [3.806, 8.38, 15.22], [6.945, 1.879, 16.119], [3.674, 0.595, 11.677], [2.51, 9.049, 19.448], [0.815, 2.654, 14.942], [0.079, 10.606, 18.031], [10.075, 2.16, 16.234], [1.173, 4.208, 14.042], [3.336, 4.926, 12.781], [5.901, 8.172, 13.009], [1.948, 2.692, 11.814], [10.259, 7.364, 17.76], [6.632, 8.039, 14.711], [8.921, 10.014, 14.993], [5.972, 1.912, 14.54], [6.151, 9.145, 18.514], [3.144, 5.113, 15.518], [8.967, 8.29, 13.797], [8.605, 0.959, 15.939], [5.334, 7.543, 15.854]]}, "run_times": ["melt and quench of 2 cells with the learned potential PET-MAD, 64 runs (164 atoms): 3,142 to 5,667 s each on 4 vCPUs (AMD EPYC).", "r²SCAN relaxation in VASP, 128 runs (164 atoms): 1,102 to 7,473 s each on 16 vCPUs (AMD EPYC, Intel Xeon).", "HSE06 single point in VASP, 4 runs (164 atoms): 1,458 to 1,995 s each on 16 vCPUs (AMD EPYC, Intel Xeon)."]}